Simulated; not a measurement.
{"formula": "Pd12GaSb3", "space_group": "P4/mmm", "property": "Mössbauer parameters", "of": {"nucleus": "121Sb"}, "method": {"name": "r²SCAN", "program": "dft", "known_error": "In our tests its isomer shifts missed 16 measured ones by 0.5 mm/s on average, and its quadrupole couplings missed 83 measured ones of various elements, three of them Sb's, by 10% in the median."}, "notes": ["The parameters are for atoms at rest. Velocities are for the γ ray of 37.13 keV. The coupling is eQVzz, for the ground level's tabulated quadrupole moment Q of −543 mb (Stone, IAEA, INDC(NDS)-0833, 2021). A site's number counts its element's sites in the structure's order.", "The isomer shift is against InSb, from the density at the nucleus by a straight line that is fitted to the measured shifts of 16 sites. In our tests that line put InSb itself at +0.47 mm/s, and not at zero. How well it ranks similar crystals hasn't been tested.", "Spin–orbit coupling is left out, which can move the gradients at and beside Sb. In our tests it moved some heavy elements' by next to nothing, and Bi's in Bi₂Se₃ by over half."], "caution": "Some of these results are doubtful; see the notes after them.", "values": {"sites": {"Sb1": {"isomer_shift_mm_per_s": 0.38, "quadrupole_coupling_mm_per_s": -0.41, "Vzz_1e21_V_per_m2": 0.93, "asymmetry": 0, "Vzz_axis": "along c"}, "Sb2": {"isomer_shift_mm_per_s": 0.46, "quadrupole_coupling_mm_per_s": -0.91, "Vzz_1e21_V_per_m2": 2.07, "asymmetry": 0, "Vzz_axis": "along c"}}, "mean_isomer_shift_mm_per_s": 0.43}, "structure": {"cell": {"a": 4, "c": 15.848}, "sites": [["Pd", "1a", 0, 0, 0], ["Pd", "1b", 0, 0, 0.5], ["Pd", "2g", 0, 0, 0.2481], ["Pd", "4i", 0, 0.5, 0.119], ["Pd", "4i", 0, 0.5, 0.3733], ["Ga", "1c", 0.5, 0.5, 0], ["Sb", "1d", 0.5, 0.5, 0.5], ["Sb", "2h", 0.5, 0.5, 0.2414]], "relaxed_in": "r²SCAN", "starting_structure": "a calculated one from the Alexandria database"}, "ground_state": {"method": "r²SCAN", "program": "dft", "energy_above_hull_meV_per_atom": 48, "magnetic_order": "none"}, "notes_on_the_results": {"notes": ["At Sb1, a coarser mesh of k-points changes the quadrupole coupling by 0.10 mm/s.", "At Sb2, a coarser mesh of k-points changes the quadrupole coupling by 0.07 mm/s.", "By Löwdin's projections, Sb1's valence shell holds 1.63 s and 3.10 p electrons, of which the p orbital along the axis of Vzz holds 1.03 electrons, and the two across it 1.04 each on average; Sb2's valence shell holds 1.62 s and 3.10 p electrons, of which the p orbital along the axis of Vzz holds 1.01 electrons, and the two across it 1.04 each on average. These counts move charge from anions to cations, so they compare only between sites with like neighbours, and to about 0.03 electron. In our tests an imbalance of under 0.2 electron followed the gradient poorly. In a few test crystals an s electron was worth about −19 mm/s of shift, and a p electron +1."]}, "run_times": {"this_property": ["r²SCAN single point with electric field gradients (16 atoms, 726 k-points): 8 s on 16 vCPUs (AMD EPYC).", "r²SCAN single point with electric field gradients (16 atoms, 392 k-points): 1.7 min on 4 vCPUs (Intel Xeon).", "r²SCAN single point (16 atoms, 864 k-points): 15 s on 16 vCPUs (AMD EPYC).", "Together these used 13 vCPU-minutes."]}}